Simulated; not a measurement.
{"formula": "YTiIr2Ga", "space_group": "I-4m2", "property": "optical response and colour of a metal", "method": {"name": "r²SCAN", "program": "dft", "known_error": "In our tests on 21 metals, its reflectance near 633 nm missed the measured one by 4 percentage points in the median, but by 19 to 28 in copper, TiN and AuAl₂, and in an earlier test by 38 in VN."}, "notes": ["The spectrum is that of independent particles, without local fields or spin–orbit coupling. The free electrons' damping isn't calculated, but taken as 0.1 eV. The transitions between bands are smeared by 0.1 eV, and their lifetimes, which would smooth peaks and dips, are left out.", "A reflectance is a flat surface's at normal incidence, and the colour is that of its mirror reflection in daylight. They and ε are means over polarisations. The film is free-standing and has that mean ε, and the sunlight is AM1.5G. The sphere is far smaller than the wavelength, and a value for a range is a mean over photon energy. The dip is the lowest clear local minimum from 390 to 750 nm, and its place is only rough.", "The lowest plasmon is taken as the first energy at which ε₁ rises through zero with an ε₂ under 2, or under 5 if that zero is sharp. The strongest peak of energy loss can lie far higher. Over 8 eV ε₁ often grazes zero, so the plasmon can be many eV wide, and another zero could have counted. Its energy hasn't been tested against measurement."], "values": {"unscreened_plasma_energy_of_free_electrons_eV": 3.75, "least_unscreened_plasma_energy_over_polarisations_eV": 3.3, "polarisation_of_plasmon_and_onset": "across c", "lowest_plasmon_eV": 14.74, "interband_onset_eV": null, "reflectance_percent": {"450 nm": 52, "550 nm": 54, "633 nm": 45, "650 nm": 45}, "permittivity_at_633_nm": {"ε1": 11, "ε2": 16}, "dip_in_reflectance": {"wavelength_nm": 650, "reflectance_percent": 45}, "interband_ε2": {"0.5 eV": 36, "0.75 eV": 54, "1 eV": 30, "1.25 eV": 23, "1.5 eV": 16, "2 eV": 16, "3 eV": 15, "5 eV": 9.7}, "colour_CIELAB": {"L*": 77, "a*": -6, "b*": 0, "C*": 6}, "sunlight_absorbed_by_an_opaque_piece_percent": 46, "daylight_through_a_10_nm_film_percent": 19, "width_of_hyperbolic_range_eV": 0.0, "absorption_of_a_small_sphere_in_water_um2_per_um3": {"400 to 700 nm": 12, "700 to 1350 nm": 6.4}, "mean_interband_ε2_from_800_to_2500_nm": 32}, "structure": {"cell": {"a": 3.978, "c": 11.594}, "sites": [["Y", "2a", 0, 0, 0], ["Ti", "2c", 0, 0.5, 0.25], ["Ir", "4e", 0, 0, 0.3878], ["Ga", "2d", 0, 0.5, 0.75]], "relaxed_in": "r²SCAN", "starting_structure": "a calculated one from the Alexandria database"}, "ground_state": {"method": "r²SCAN", "program": "dft", "energy_above_hull_meV_per_atom": 58, "magnetic_order": "none"}, "notes_on_the_results": {"notes": ["The free electrons' plasma energy is 3.75 eV (4.0 across c and 3.3 along c). The plasmon is given for light polarised across c, where the crystal conducts best. That polarisation's ε₁ first rises through zero at 0.57 eV, but with an ε₂ of 49 that is too damped to count as a plasmon. The lowest zero that is sharp, or has little loss, is the plasmon at 14.74 eV.", "Up to 8 eV, the mean ε₂ of the transitions between bands has local peaks of 56 at 0.7 eV and 28 at 2.3 eV. For light polarised across c, the ε₂ of the transitions between bands is already over 1 at 0.3 eV, the lowest energy that is looked at, so no onset is given. A clear window, in which it stays under 1 just above the plasmon, is looked for only where the plasmon lies under 5 eV.", "At 633 nm, depending on the polarisation, it reflects 44% across c and 47% along c, a contrast of 3 points.", "Between 0.5 and 5 eV, a small sphere of it in water absorbs with its most prominent peak at 1.58 eV, where its cross-section for each volume is 8.7 μm² per μm³ and ε is 1.6 + 16i for the polarisation that absorbs most. By 5 eV that cross-section has risen further, to 54. The sphere's plasmon needs ε₁ near −3.5 and a small ε₂.", "From 2.40 eV to 3.64 eV, ε₁ is negative for one polarisation and positive for another, and that is the widest of several such stretches. But to count as hyperbolic it has to be larger in size than ε₂ in both, and no such range is 0.05 eV wide. Within that stretch it comes nearest at 2.73 eV, where ε is 5.0 + 16i across c and −7.3 + 23i along c."]}, "run_times": {"this_property": ["r²SCAN single point with independent-particle optics (5 atoms, 800 k-points, 400-point k-mesh for the optics, 85 bands, k·p interpolation between the k-points): 47 s on 4 vCPUs (Intel Xeon)."]}}